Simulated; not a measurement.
{"formula": "HfVO4", "space_group": "C2/m", "property": "surface energy and band edges", "of": {"face": "(0 0 1)", "termination": "O, with O at 0.12 Å and HfV at 0.55 Å beneath it as cut"}, "method": {"name": "r²SCAN+U (U = 1 eV on V) on a slab, with HSE06 for the band edges that are marked so", "program": "dft", "known_error": "Magnets with a gap are untested, and on ten faces of other crystals ionisation energies were on average 0.8 eV too low in r²SCAN and 0.4 eV off in HSE06, and up to 1.7 and 1.1 too low. No slab in those tests had a U."}, "notes": ["The slab was started in the crystal's magnetic order, and no other was tried at the face.", "The band edges are the crystal's own, and leave out the face's states in the gap.", "The moments are sizes, for each element's outermost atoms, however deep those lie. Each is within a sphere whose radius is about 0.4 of its atom's shortest bond, so a change in that bond at the face changes the value by that alone.", "The cut breaks 8.1 Hf–O (2.10 Å) and 8.1 V–O (2.22 Å) bonds per nm², for the two new faces together.", "In the slab's middle, the orbitals that have a U started from the crystal's own filling. Near its faces they went on from a thinner slab's, which had started from that too. The free atoms were slightly shaken. The outer ions' other fillings weren't searched, and one may lie lower.", "The slab is bare and stoichiometric. A learned potential (PET-OMat) chose its cut and starting positions, from which r²SCAN+U relaxed it, with its middle held. A reconstruction may have been missed.", "The values leave out spin–orbit coupling.", "The remaining notes are on the crystal's structure and ground state.", "r²SCAN+U can choose the wrong magnetic order, or give one to a crystal that really has none.", "A U can give moments to a compound with one d electron that really has none, as it does the metal SrVO₃, and VO₂, whose ions really pair."], "caution": "Some of these results are doubtful; see the notes after them.", "values": {"surface_energy_J_per_m2": 1.12, "ionisation_energy_eV": 5.9, "electron_affinity_eV": 4.47, "ionisation_energy_hse06_eV": 7.03, "electron_affinity_hse06_eV": 3.99, "gap_at_face_eV": 0.55, "filled_surface_states_above_valence_top_eV": 0.73, "empty_surface_states_below_conduction_bottom_eV": 0.16, "tensile_surface_stress_averaged_over_directions_N_per_m": 4.4, "outer_atoms_move_out_from_slab_middle_A": {"O": -0.05}, "moment_within_spheres_of_topmost_atoms_μB": {"V": 0.74}, "their_moment_within_spheres_in_the_crystal_μB": {"V": 0.74}}, "structure": {"cell": {"a": 12.716, "b": 3.86, "c": 6.651, "beta": 107.37}, "sites": [["Hf", "4i", 0.105, 0, 0.2097], ["V", "4i", 0.1952, 0, 0.7931], ["O", "4i", 0.0605, 0, 0.8788], ["O", "4i", 0.1287, 0, 0.5346], ["O", "4i", 0.265, 0, 0.1409], ["O", "4i", 0.3465, 0, 0.7681]], "relaxed_in": "r²SCAN+U (U = 1 eV on V)", "starting_structure": "a calculated one from the Alexandria database", "slab": {"atoms": 36, "thickness_A": 19.0, "surface_cell": {"a": 3.86, "b": 6.64, "gamma": 73.1}}}, "ground_state": {"method": "r²SCAN+U", "program": "dft", "energy_above_hull_meV_per_atom": 48, "magnetic_order": "ferromagnetic", "kind_of_order_is_decided_in_this_method": false}, "notes_on_the_results": {"notes": ["In HSE06 the crystal and the slab may have their open shells in different states, so its band edges are less sure.", "Another cut of this face gives 0.94 J/m².", "The remaining notes are on the crystal's structure and ground state.", "The magnetic order is undecided, since the lowest states are too close to rank with confidence.", "The gap depends on the order: in r²SCAN+U and on the same k-points, another state, with opposed spins and no net moment, has a gap that is 0.19 eV wider."]}, "run_times": {"this_property": ["The learned potential PET-OMat, first guess at the structure, which DFT may not use (12 atoms): 13 s on 4 vCPUs (AMD EPYC).", "The learned potential PET-OMat, screening and relaxations of candidate slabs, 3 runs (at most 96 atoms): from 47 s (1 face) to 4.3 min (13 faces) on 16 vCPUs (Intel Xeon), summing to 6.0 min.", "r²SCAN+U relaxation in a fixed cell, 12 runs (spin-polarised): from 25 s (12 atoms, 104 k-points, 7 steps) to 5.4 min (108 atoms, 6 k-points, cell with vacuum, 7 steps) on 16 vCPUs, summing to 21 min.", "r²SCAN+U single point, 4 runs (spin-polarised): from 20 s (24 atoms, 8 k-points, cell with vacuum) to 29 s (12 atoms, 112 k-points) on 4 vCPUs (AMD EPYC), summing to 99 s.", "r²SCAN+U single point, 14 runs (spin-polarised): from 13 s (12 atoms, 104 k-points) to 2.5 min (108 atoms, 8 k-points, cell with vacuum) on 16 vCPUs (AMD EPYC), summing to 12 min.", "r²SCAN+U single point with band energies, 4 runs (spin-polarised, cell with vacuum): from 2.0 min (36 atoms, 24 k-points, bands at 35 k-points) to 5.5 min (108 atoms, 8 k-points, bands at 17 k-points) on 16 vCPUs (AMD EPYC), summing to 13 min.", "r²SCAN+U single point with band energies (12 atoms, 72 k-points, bands at 1 k-point, spin-polarised): 17 s on 4 vCPUs (AMD EPYC).", "HSE06 single point with band energies (12 atoms, 72 k-points, bands at 3 k-points, spin-polarised): 80 s on 16 vCPUs (Intel Xeon).", "HSE06 single point, 3 runs (spin-polarised, cell with vacuum): from 14 min (24 atoms, 8 k-points) to 36 min (24 atoms, 15 k-points) on 16 vCPUs (AMD EPYC), summing to 71 min.", "HSE06 single point (72 atoms, 2 k-points, spin-polarised, cell with vacuum): 27 min on 32 vCPUs (AMD EPYC).", "Together these used 47 vCPU-hours.", "These runs were for 4 cuts of its faces together."]}}